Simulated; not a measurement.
{"formula": "ScIrPtGa", "space_group": "Pmmm", "property": "Bader charges", "method": {"name": "r²SCAN, with Bader's analysis of the density", "program": "our DFT code", "known_error": "In our tests on over 100 crystals, our DFT code's and VASP's mean charges of an element differed by 0.01 e in the median, and by about 0.3 e at most, in perchlorates, where our DFT code's match a calculation with all the electrons."}, "notes": ["A Bader charge is not an oxidation state: in a salt it's usually smaller, and in an alloy it also counts how the atoms share the space.", "Our own script averages the atoms' charges, and gives any maximum of the density on a bond between two like atoms of a non-metal or metalloid to those atoms.", "Electrons between the atoms, as in an electride, count as an atom's unless the density has a maximum there.", "The values leave out spin–orbit coupling."], "values": {"mean_charges_e": {"Sc": 1.67, "Ir": -1.06, "Pt": -1.13, "Ga": 0.52}, "mean_basin_volumes_Å3": {"Sc": 9.1, "Ir": 20.3, "Pt": 20.3, "Ga": 12.2}}, "structure": {"cell": {"a": 3.613, "b": 4.128, "c": 4.155}, "sites": [["Sc", "1a", 0, 0, 0], ["Ir", "1f", 0.5, 0.5, 0], ["Pt", "1d", 0.5, 0, 0.5], ["Ga", "1g", 0, 0.5, 0.5]], "relaxed_in": "r²SCAN", "starting_structure": "a calculated one from the Alexandria database"}, "ground_state": {"method": "r²SCAN", "program": "our DFT code", "energy_above_hull_meV_per_atom": 61, "magnetic_order": "none"}, "run_times": {"this_property": ["Our DFT code, r²SCAN single point with Bader charges (4 atoms, 3,168 k-points): 38 s on 4 vCPUs (AMD EPYC)."]}}